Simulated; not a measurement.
{"formula": "KNiUS4", "space_group": "P2_1/m", "property": "electric field gradients and quadrupole couplings", "method": {"name": "r²SCAN", "program": "our DFT code", "known_error": "In our tests on 74 crystals, none a known magnet or with a U, 83 quadrupole couplings lay typically 10% from the measured ones, but small ones can be far off, and in four salts with nearly degenerate d orbitals Fe's Mössbauer splittings were mostly 1.6 to 3 times too large."}, "notes": ["The gradients are for atoms at rest. Vzz is the tensor's principal value of largest size. A coupling is the size of eQVzz/h, for the isotope's tabulated quadrupole moment Q (Stone, IAEA, INDC(NDS)-0833, 2021). A site's number counts its element's sites in the structure's order.", "Spin–orbit coupling is left out, which can move the gradients at and beside U. In our tests it moved some heavy elements' by next to nothing, and Bi's in Bi₂Se₃ by over half.", "The gradient at Ni is less sure than the known error says. In our repeats of gradients over 0.3 × 10²¹ V/m² that passed our other checks, our DFT code's and VASP's sizes differed by over a quarter at 17 of 48 sites of Ni and 12 of 44 of Ir, against 4% of all others.", "The gradients are those of the magnetic state, whose order, uneven filling of the orbitals or slight distortion can give a site a gradient or an asymmetry that the structure's symmetry forbids. Where it makes a site's atoms differ, the largest is given. An NQR line leaves out the hyperfine field of that order, which would split it.", "The remaining notes are on the crystal's structure and ground state.", "A partly filled 5f shell has several states in r²SCAN, and a calculation can end in one that is up to 0.1 eV per atom above the lowest, with another gap and another ranking of the magnetic orders.", "The ground state's moments on uranium are the spins alone, without the orbital moments that spin–orbit coupling brings. The real moments on uranium, and their order, may be quite different, or they may vanish.", "r²SCAN puts the filled 5f levels of uranium too high and the empty ones too low, which can close a gap.", "r²SCAN can give a metal moments that are too large, or that the real one lacks, and can choose the wrong order."], "caution": "Some of these results are doubtful; see the notes after them.", "values": {"sites": {"K": {"Vzz_1e21_V_per_m2": 1.11, "asymmetry": 0.36, "Vzz_axis": "at 52° to its shortest bond (to S)", "isotope": "39K", "quadrupole_coupling_size_MHz": 1.61, "highest_NQR_line_MHz": 0.825}, "Ni": {"Vzz_1e21_V_per_m2": 6.3, "asymmetry": 0.41, "isotope": "61Ni", "quadrupole_coupling_size_MHz": 24.7, "highest_NQR_line_MHz": 12.7}, "U": {"Vzz_1e21_V_per_m2": null}, "S1": {"Vzz_1e21_V_per_m2": -5.33, "asymmetry": 0.28, "isotope": "33S", "quadrupole_coupling_size_MHz": 8.94, "highest_NQR_line_MHz": 4.53}, "S2": {"Vzz_1e21_V_per_m2": 5.18, "asymmetry": 0.43, "isotope": "33S", "quadrupole_coupling_size_MHz": 8.69, "highest_NQR_line_MHz": 4.48}, "S3": {"Vzz_1e21_V_per_m2": 11.4, "asymmetry": 0.12, "isotope": "33S", "quadrupole_coupling_size_MHz": 19.2, "highest_NQR_line_MHz": 9.61}}}, "structure": {"cell": {"a": 6.579, "b": 5.832, "c": 8.732, "beta": 107.47}, "sites": [["K", "2e", 0.2389, 0.25, 0.4419], ["Ni", "2e", 0.7263, 0.25, 0.821], ["U", "2e", 0.2408, 0.25, 0.9433], ["S", "2e", 0.9195, 0.25, 0.0753], ["S", "2e", 0.9423, 0.25, 0.6713], ["S", "4f", 0.482, 0.5084, 0.7926]], "relaxed_in": "r²SCAN", "starting_structure": "a calculated one from the Alexandria database"}, "ground_state": {"method": "r²SCAN", "program": "our DFT code", "energy_above_hull_meV_per_atom": 82, "magnetic_order": "antiferromagnetic"}, "notes_on_the_results": {"notes": ["In 10²¹ V/m², Vzz comes out as +24.5 (asymmetry 0.91) at U. That isn't given as a value, since the f shell may be partly filled, and this calculation can't be relied on for which of its orbitals are filled.", "At Ni, S1, S2 and S3, a coarser mesh of k-points may change the gradient by up to a quarter, or by 0.04 × 10²¹ V/m² where it is small.", "Where the asymmetry is near 1, Vzz's sign and axis say little.", "The remaining notes are on the crystal's structure and ground state.", "The ground state's bands, in r²SCAN, touch or overlap only slightly, and that functional can close a real gap."]}, "run_times": {"this_property": ["Our DFT code, r²SCAN single point with electric field gradients, 2 runs (14 atoms, spin-polarised): 4.9 min (280 k-points) and 7.8 min (560 k-points) on 16 vCPUs (Intel Xeon)."]}}